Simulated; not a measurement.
{"formula": "TiVS3", "space_group": "R-3", "property": "altermagnetism and spin splitting", "method": {"name": "r²SCAN", "program": "dft", "known_error": "Its classing of a given order agreed with a second analysis for all 137 antiferromagnets in our tests, so it is as sure as the calculated order and structure."}, "notes": ["The remaining notes are on the crystal's structure and ground state.", "r²SCAN can choose the wrong magnetic order, or give one to a crystal that really has none."], "caution": "The crystal's structure or ground state is in some doubt; see the notes after the results.", "values": {"is_altermagnet": false, "largest_spin_moment_within_a_sphere_μB": 1.96}, "structure": {"cell": {"a": 6.048, "c": 16.766}, "sites": [["Ti", "6c", 0, 0, 0.1651], ["V", "6c", 0, 0, 0.3384], ["S", "18f", 0.0039, 0.327, 0.7503]], "relaxed_in": "r²SCAN", "starting_structure": "a calculated one from the Alexandria database"}, "ground_state": {"method": "r²SCAN", "program": "dft", "energy_above_hull_meV_per_atom": 39, "magnetic_order": "antiferromagnetic"}, "notes_on_the_results": {"notes": ["In the calculated order, spins are opposed in all of the V–V pairs at 3.50 Å. The real crystal's pattern can be another.", "It isn't an altermagnet, since a translation takes one spin's atoms to the other's, which makes the two spins' bands the same at every k-point. None of the orders that were searched is one.", "The remaining notes are on the crystal's structure and ground state.", "The crystal's relaxation began in space group P-1 with 10 atoms in the primitive cell, and ended within 0.03 Å of the higher symmetry of space group R-3.", "Calculated moments can open a gap as narrow as this crystal's in one that is really a metal, as r²SCAN's do in TaSe₂, though a real gap may also be wider."]}}